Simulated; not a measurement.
{"formula": "TaRu7", "space_group": "P-6m2", "property": "Raman spectrum", "method": {"name": "harmonic modes at Γ, from force constants by perturbation theory in r²SCAN", "program": "The DFT code, with our own scripts for the modes and their symmetries", "known_error": "In our tests on 8 metals, half of 23 measured Raman lines were met within 2.1%, but three were 13 to 15% off."}, "notes": ["The lines' areas aren't calculated.", "The k-points can move a metal's low modes far: in our tests a denser mesh raised one by half in one metal, and made a large imaginary one real in another.", "The values leave out spin–orbit coupling."], "caution": "Some of these results are doubtful; see the notes after them.", "structure": {"cell": {"a": 5.467, "c": 4.331}, "sites": [["Ta", "1a", 0, 0, 0], ["Ru", "1d", "1/3", "2/3", 0.5], ["Ru", "3j", 0.4965, 0.5035, 0], ["Ru", "3k", 0.8284, 0.1716, 0.5]], "relaxed_in": "r²SCAN", "starting_structure": "an ordered model of a disordered alloy, made by putting other elements into a structure from the Materials Project or the Crystallography Open Database and relaxing it with the learned potential PET-OMat"}, "values": {"lines_allowed_by_symmetry": 9, "strongest_line_cm-1": null, "strongest_line_percent_of_area": null, "strongest_line_efficiency_1e-9_per_cm_per_sr": null, "total_efficiency_1e-9_per_cm_per_sr": null, "lines": [{"frequency_cm-1": 100, "symmetry": "E′", "kinetic_energy_and_motion": "Ru 72%, Ta 28%"}, {"frequency_cm-1": 139, "symmetry": "E′", "kinetic_energy_and_motion": "Ru 83%, Ta 17%"}, {"frequency_cm-1": 153, "symmetry": "E″", "kinetic_energy_and_motion": "Ru 100%"}, {"frequency_cm-1": 161, "symmetry": "E′", "kinetic_energy_and_motion": "Ru 93%"}, {"frequency_cm-1": 182, "symmetry": "E″", "kinetic_energy_and_motion": "Ru 100%"}, {"frequency_cm-1": 187, "symmetry": "A1′", "kinetic_energy_and_motion": "Ru 100%"}, {"frequency_cm-1": 195, "symmetry": "E′", "kinetic_energy_and_motion": "Ru 82%, Ta 18%"}, {"frequency_cm-1": 223, "symmetry": "E′", "kinetic_energy_and_motion": "Ru 90%"}, {"frequency_cm-1": 228, "symmetry": "A1′", "kinetic_energy_and_motion": "Ru 100%"}], "optical_modes_by_where_symmetry_allows_them": {"Raman": "2A1′ + 2E″", "infrared": "3A2″", "Raman and infrared": "5E′", "neither Raman nor infrared": "2A2′"}}, "ground_state": {"method": "r²SCAN", "program": "dft", "energy_above_hull_meV_per_atom": 39, "magnetic_order": "none"}, "notes_on_the_results": {"notes": ["In r²SCAN the crystal has no gap, so any laser would be in resonance.", "A separate calculation of its harmonic spectrum, by frozen waves, found no imaginary mode at its own wavevectors."]}, "run_times": {"this_property": ["r²SCAN DFPT Γ-point phonons with their ground state (8 atoms, 972 k-points): 11 min on 16 vCPUs (AMD EPYC)."]}}